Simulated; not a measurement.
{"formula": "Si", "space_group": "P6_3/mmc", "property": "point defect", "of": {"defect": "Sb on Si's site"}, "method": {"name": "r²SCAN supercell at one k-point, searched from several starting structures in PBEsol, corrected for its size, and set against HSE06's band edges", "program": "VASP 6.6.1, with our DFT code for the band edges and the permittivity, and pydefect 0.10.1 for the correction", "known_error": "Twenty donors' levels were 0.15 eV from measured ones on average, but the seven deeper than 0.1 eV were 0.4 off and the worst 1.4; formation energies were 0.5 eV off for Schottky and Frenkel pairs, nearly all in halides, and a like calculation of neutral oxygen vacancies was 0.8 eV off."}, "notes": ["Charges from +1 to −1 were calculated, in a supercell of 48 atoms whose images lie 9.9 Å apart. There, at one mean-value k-point, away from Γ, VASP relaxed eight defect structures with PBEsol, and then, with r²SCAN, the best at each charge that the defect held. A relaxation stops, often at its first step in the second functional, once it is predicted to gain under 4 meV more in the first or 8 meV in the second, and that gain is counted. One that runs out of steps may have up to 50 meV left. The size correction (after Kumagai and Oba) uses a static permittivity of 11.4 to 12.3 by axis.", "Only the nearest neighbours are listed, so longer bonds may be left out."], "caution": "Some of these results are doubtful; see the notes after them.", "structure": {"cell": {"a": 3.833, "c": 6.341}, "sites": [["Si", "4f", "1/3", "2/3", 0.0631]], "relaxed_in": "r²SCAN", "starting_structure": "a calculated one from the Materials Project"}, "values": {"host_band_gap_eV": 0.97, "stable_charges": [1, 0], "transition_levels": [{"charges": "+1/0", "above_valence_band_eV": 0.94, "below_conduction_band_eV": 0.03, "kind": "shallow donor"}], "formation_energy_with_fermi_level_at_valence_band_top_eV": {"+1": 0.41, "0": 1.36}, "formation_energy_with_fermi_level_in_mid_gap_eV": 0.9, "growth_for_these_energies": {"favours_the_defect": "most", "chemical_potentials_from_elements_at_0_K_eV": {"Sb": 0.0, "Si": 0.0}, "in_equilibrium_with": ["the phases into which the crystal would decompose, in its place", "elemental Sb"]}}, "measured": ["Measured on Si (Fd-3m): defect level above the valence band 1.07 eV (for Sb, donor).", "Measured on Si (diamond, Fd-3m): defect level below the conduction band 0.039 eV (for Sb, donor).", "Measured on Si (Fd-3m): defect level below the conduction band 39 meV (for Sb, donor ground state).", "Measured on Si (Fd-3m): defect level below the conduction band 39 meV, or 0.039 eV (for Sb, donor ground state)."], "ground_state": {"method": "r²SCAN", "program": "our DFT code", "energy_above_hull_meV_per_atom": 13, "magnetic_order": "none"}, "notes_on_the_results": {"notes": ["Aligned by the mean electrostatic potential, HSE06's valence-band top lies 0.26 eV below r²SCAN's, and its conduction-band bottom 0.09 eV above r²SCAN's, whose gap is 0.62 eV with the supercell's settings. Unless it is said below, a deep level stays put while those edges move, so its depth changes by that edge's shift.", "The level (+1/0) is shallow: no deeper state of its electron was found by a search that began in PBEsol, and a hydrogen-like model with a calculated band mass of 0.28 free-electron masses binds it by roughly 0.028 eV.", "At a charge of +1, it has 4 Si at 2.56 Å, where Si had 4 Si at 2.36 Å.", "These energies put the crystal 13 meV per atom above its competing phases of other formulas, which is within the functional's error, so it is taken as level with them, which narrows the chemical potentials' range or fixes them.", "At a charge of −1 the extra electrons spread widely from each of the search's usual starting structures that settled in PBEsol, whose conduction band lies too low. So four distorted starting structures were relaxed again at a k-point where that band lies 0.17 eV higher. None gave a settled structure with those electrons localised in the gap. A DX centre isn't ruled out.", "The remaining notes are on the crystal's structure and ground state.", "Another structure of this formula, a measured one (COD 4104917) in space group Fd-3m, lies 13 meV per atom below the crystal.", "At its size, the gap in r²SCAN is typically 20 to 40% too narrow, by our tests, and can be under half the real one."]}, "run_times": {"this_property": ["Our DFT code, r²SCAN single point (4 atoms, 144 k-points): 10 s on 4 vCPUs (Intel Xeon).", "Our DFT code, HSE06 single point with band energies (4 atoms, 245 k-points, bands at 2 k-points): 12 s on 16 vCPUs (AMD EPYC).", "Our DFT code, r²SCAN single point with band energies (4 atoms, 320 k-points, bands at 4 k-points): 13 s on 4 vCPUs (Intel Xeon).", "Our DFT code, r²SCAN DFPT Γ-point phonons, permittivity and Born charges with their ground state (4 atoms, 320 k-points, 1,568-point k-mesh for the density and further k-points of its own for the field's response): 2.9 min on 4 vCPUs (Intel Xeon).", "pydefect, finite-size charge corrections, 8 runs: 2 s each on 4 vCPUs, summing to 16 s.", "Its runs, timed or not, include those on the perfect crystal, and any on an element, but not those behind its hull of competing phases."]}}